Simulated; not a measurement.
{"formula": "LiAlTe2", "space_group": "I-42d", "property": "self-trapping of a carrier as a small polaron", "of": {"carrier": "electron"}, "method": {"name": "r²SCAN+rVV10 supercell at one k-point, searched from several distortions in PBEsol, with the carrier's self-interaction avoided by taking its energy from an orbital of the distorted, neutral cell and its forces from a run with a twentieth of it, and corrected for the cell's size", "program": "VASP 6.6.1, with our DFT code for the permittivities, and pydefect 0.10.1 for the correction", "known_error": "In 34 cases in oxides and halides, of which only three were free holes, it agreed with measurement on whether a carrier traps itself."}, "notes": ["A starting distortion around a single atom was calculated for Al, and for no other element.", "The values leave out spin–orbit coupling.", "The remaining notes are on the crystal's structure and ground state.", "The gap in r²SCAN+rVV10 is typically 20 to 30% too narrow, by our tests.", "With spin–orbit coupling a gap in r²SCAN+rVV10 is usually too narrow, so it needn't be nearer the real one than the gap without."], "values": {"trapping_energy_eV": 0.0}, "structure": {"cell": {"a": 6.35, "c": 11.766}, "sites": [["Li", "4a", 0, 0, 0], ["Al", "4b", 0, 0, 0.5], ["Te", "8d", 0.2669, 0.25, 0.125]], "relaxed_in": "r²SCAN+rVV10", "starting_structure": "a measured one from the Crystallography Open Database"}, "ground_state": {"method": "r²SCAN+rVV10", "program": "our DFT code", "energy_above_hull_meV_per_atom": 0, "magnetic_order": "none"}, "notes_on_the_results": {"notes": ["The supercell has 48 atoms, and its images lie 11.6 Å apart. In that cell, at one mean-value k-point, away from Γ, VASP relaxed one starting distortion with PBEsol, and then with r²SCAN+rVV10 the lowest that stayed localised. In r²SCAN+rVV10, at that k-point, the undistorted cell's lowest empty orbital is 55% on Te and 40% on Al, counting only what lies within spheres about the atoms, which would miss much of it if it is s-like.", "No self-trapped electron was found. Held on and around one Al (one with 4 Te neighbours), it costs 0.25 eV more than a free electron at the conduction-band bottom, and is on the verge of spreading out. So the trapping energy is given as 0. A large polaron, wider than the cell, isn't ruled out."]}, "run_times": {"this_property": ["Our DFT code, r²SCAN single point, 2 runs (8 atoms): 8 s (36 k-points) and 10 s (200 k-points) on 4 vCPUs (AMD EPYC).", "Our DFT code, r²SCAN single point with band energies, 2 runs (8 atoms, 36 k-points): 7 s (bands at 10 k-points) and 14 s (bands at 49 k-points) on 4 vCPUs (AMD EPYC).", "Our DFT code, r²SCAN DFPT Γ-point phonons, permittivity and Born charges with their ground state (8 atoms, 75 k-points, further k-points of its own for the field's response): 36 s on 16 vCPUs (AMD EPYC).", "pydefect, finite-size charge corrections, 2 runs: 4 s each on 4 vCPUs (AMD EPYC)."]}}